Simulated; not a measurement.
{"formula": "Cu3VS4", "space_group": "P-43m", "property": "the electronic and static permittivities, Born charges and optical vibrations at Γ", "method": {"name": "the dielectric response, starting from the crystal as relaxed in BLYP", "program": "our DFT code", "run_in": "BLYP", "as_run": ["Our DFT code calculated the response to a field and the vibrations at Γ by perturbation theory in BLYP, for the relaxed crystal."], "by_quantity": ["birefringence: BLYP, of the electrons alone, at long wavelengths; in size", "refractive index: BLYP, of the electrons alone, at long wavelengths"], "in_general": "Perturbation theory gives the electronic permittivity and, except in most magnets, the Born charges. Where it can't take the ground state's functional, another stands in. Harmonic vibrations give the ions' part. Against measurements, r²SCAN's electronic permittivity was typically 5% off (HSE06's 2%), at worst 31% high or 66% low, and the top frequency 3%. Across 120 crystals, r²SCAN's static permittivity was typically 4% off below 20, and 21% above. Our DFT code gives the electrons' response and force constants. A repeat uses VASP. Our own scripts take slopes where runs give only forces or Berry phases, impose symmetry and sum rules, find the modes, and apply Gonze and Lee's formulas.", "caveats": ["In our tests r²SCAN's ε∞ was 7% above measurement in GaAs, but 29% in Cu₂O, whose band edge has d states."]}, "notes": ["Our DFT code calculated the response to a field and the vibrations at Γ by perturbation theory in BLYP, for the relaxed crystal."], "caution": "Some of these results are doubtful; see the notes after them.", "structure": {"cell": {"a": 5.576}, "sites": [["Cu", "3c", 0, 0.5, 0.5], ["V", "1b", 0.5, 0.5, 0.5], ["S", "4e", 0.2687, 0.2687, 0.2687]], "relaxed_in": "BLYP", "starting_structure": "a measured one from the Crystallography Open Database"}, "values": {"electronic_permittivity": 6.77, "static_permittivity": 7.1, "refractive_index": 2.601, "birefringence": 0, "lowest_optical_vibration_at_Γ_in_cm⁻¹": 85, "highest_vibration_at_Γ_without_the_longitudinal_shift_in_cm⁻¹": 417, "highest_vibration_at_Γ_with_the_longitudinal_shift_in_cm⁻¹": 425}, "notes_on_the_results": {"notes": ["Electronic permittivity ε∞, with the ions held: 6.77. Well below the gap and above the vibrations, the mean gives a refractive index of 2.601. In BLYP, whose gaps are usually too narrow, the least direct gap is only 1.20 eV, so the index and the figures that follow from it may be too large. In our tests r²SCAN's ε∞ was 7% above measurement in GaAs, but 29% in Cu₂O, whose band edge has d states.", "Born charges in e, as means over directions: Cu +0.28, V +1.46, S −0.57 (principal values −1.72, 0.00 and 0.00).", "Static permittivity, with the ions free and the cell held: 7.14. Of the 0.37 that the ions add to the mean, 0.25 comes from the vibration at 417 cm⁻¹ (kinetic energy 49% V and 49% S) and 0.11 from that at 179 cm⁻¹ (46% Cu, 29% S and 25% V). The polar vibrations' mean frequency, weighted by what each adds and taken over inverse squares, is 273 cm⁻¹.", "Optical vibrations at Γ, without the longitudinal shift, in cm⁻¹: 85 (×3), 133* (×3), 179* (×3), 223 (×3), 259* (×3), 278 (×2), 372, 417* (×3). Those marked * are infrared-active. The lowest one's kinetic energy is 90% Cu, and the highest one's 49% V and 49% S. With the field that a long polar wave brings, the highest frequency in any direction is 425 cm⁻¹."], "on_the_method": {"caveats": ["In BLYP, whose gaps are usually too narrow, the least direct gap is only 1.20 eV, so the index and the figures that follow from it may be too large."]}}, "run_times": {"this_calculation": ["Our DFT code, BLYP DFPT Γ-point phonons, permittivity and Born charges with their ground state (8 atoms, 128 k-points, 128-point k-mesh for the field's response in a reduced basis, 432-point k-mesh for the sum of the electric susceptibility): 1.8 min on 4 vCPUs (AMD EPYC)."]}}